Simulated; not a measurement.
{"formula": "Sc2Hf5Zr5", "space_group": "C2/m", "property": "optical response and colour of a metal", "method": {"name": "r²SCAN", "program": "dft", "known_error": "In our tests on 21 metals, its reflectance near 633 nm missed the measured one by 4 percentage points in the median, but by 19 to 28 in copper, TiN and AuAl₂, and in an earlier test by 38 in VN."}, "notes": ["The spectrum is that of independent particles, without local fields or spin–orbit coupling. The free electrons' damping isn't calculated, but taken as 0.1 eV. The transitions between bands are smeared by 0.1 eV, and their lifetimes, which would smooth peaks and dips, are left out.", "A reflectance is a flat surface's at normal incidence, and the colour is that of its mirror reflection in daylight. They and ε are means over polarisations. The film is free-standing and has that mean ε, and the sunlight is AM1.5G. The sphere is far smaller than the wavelength, and a value for a range is a mean over photon energy.", "The lowest plasmon is taken as the first energy at which ε₁ rises through zero with an ε₂ under 2, or under 5 if that zero is sharp. The strongest peak of energy loss can lie far higher. Over 8 eV ε₁ often grazes zero, so the plasmon can be many eV wide, and another zero could have counted. Its energy hasn't been tested against measurement."], "structure": {"cell": {"a": 13.644, "b": 4.495, "c": 10.105, "beta": 116.82}, "sites": [["Sc", "4i", 0.0837, 0, 0.7495], ["Hf", "2a", 0, 0, 0], ["Hf", "4i", 0.17, 0, 0.501], ["Hf", "4i", 0.2473, 0, 0.2527], ["Zr", "2d", 0, 0.5, 0.5], ["Zr", "4i", 0.3337, 0, 0.9968], ["Zr", "4i", 0.4149, 0, 0.7498]], "relaxed_in": "r²SCAN", "starting_structure": "a calculated one from the Alexandria database"}, "values": {"unscreened_plasma_energy_of_free_electrons_eV": 3.69, "least_unscreened_plasma_energy_over_polarisations_eV": 3.38, "polarisation_of_plasmon_and_onset": "in the direction in which the crystal conducts best", "lowest_plasmon_eV": 16.15, "interband_onset_eV": null, "reflectance_percent": {"450 nm": 47, "550 nm": 52, "633 nm": 58, "650 nm": 59}, "permittivity_at_633_nm": {"ε1": -5.8, "ε2": 16}, "interband_ε2": {"0.5 eV": 72, "0.75 eV": 42, "1 eV": 39, "1.25 eV": 32, "1.5 eV": 24, "2 eV": 15, "3 eV": 13, "5 eV": 7.3}, "plasmonic_quality_−ε1/ε2_at_633_nm": 0.36, "colour_CIELAB": {"L*": 78, "a*": 2, "b*": 6, "C*": 6}, "sunlight_absorbed_by_an_opaque_piece_percent": 38, "daylight_through_a_10_nm_film_percent": 30, "width_of_hyperbolic_range_eV": 0.0, "absorption_of_a_small_sphere_in_water_um2_per_um3": {"400 to 700 nm": 18, "700 to 1350 nm": 4.9}, "mean_interband_ε2_from_800_to_2500_nm": 39}, "ground_state": {"method": "r²SCAN", "program": "dft", "energy_above_hull_meV_per_atom": 97, "magnetic_order": "none"}, "notes_on_the_results": {"notes": ["The free electrons' plasma energy is 3.69 eV (4.1 at 10° from a, 3.6 along b and 3.4 at 37° from c). The plasmon is given for light polarised in the direction in which the crystal conducts best. That polarisation's ε₁ first rises through zero at 8.05 eV, but with an ε₂ of 2.3 that is too damped to count as a plasmon. With such a loss a zero counts only if its width is under a fifth of its energy, and this one's width is 1.63 eV. The lowest zero that is sharp, or has little loss, is the plasmon at 16.15 eV.", "For light polarised in the direction in which the crystal conducts best, the ε₂ of the transitions between bands is already over 1 at 0.3 eV, the lowest energy that is looked at, so no onset is given. A clear window, in which it stays under 1 just above the plasmon, is looked for only where the plasmon lies under 5 eV.", "At 633 nm, depending on the polarisation, the reflectance runs from 57 to 60%, a contrast of 3 points.", "The absorption of a small sphere of it in water has no strong, clear peak between 0.5 and 5 eV, but rises to 71 μm² per μm³ by 5 eV. The sphere's plasmon needs ε₁ near −3.5 and a small ε₂.", "From 2.79 eV to 2.97 eV, ε₁ is negative for one polarisation and positive for another. But to count as hyperbolic it has to be larger in size than ε₂ in both, and no such range is 0.05 eV wide. Within that stretch it comes nearest at 2.92 eV, where ε is −0.81 + 12i at 7° from a and 0.10 + 14i along b."]}, "run_times": {"this_property": ["r²SCAN single point with independent-particle optics (12 atoms, 240 k-points, 246 bands, k·p interpolation between the k-points): 1.7 min on 16 vCPUs (Intel Xeon)."]}}